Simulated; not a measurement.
{"formula": "CsGaH4", "space_group": "Pnma", "property": "large polarons", "method": {"name": "r²SCAN, by Fröhlich's model and Feynman's solution of it, from the band masses, the Born charges and the vibrations at Γ", "program": "dft", "known_error": "In our tests on six simple semiconductors and halides, the electrons' coupling lay within 20% of the value that follows from measurements in five (listed by Devreese, arXiv:cond-mat/0004497) and was half of it in CuCl (whose measured phonon we took from memory), and holes, edges of d or f bands and compounds of Pb, Bi or Po weren't tested."}, "notes": ["Masses are in electron masses, at the polar phonons' energy from each band edge, and α is the Fröhlich coupling. The model leaves out short-range forces, which can trap a carrier whatever its α.", "The remaining notes are on the crystal's structure and ground state.", "The gap in r²SCAN is typically 20 to 30% too narrow, by our tests."], "caution": "Some of these results are doubtful; see the notes after them.", "structure": {"cell": {"a": 9.974, "b": 5.839, "c": 7.95}, "sites": [["Cs", "4c", 0.1966, 0.25, 0.1517], ["Ga", "4c", 0.0405, 0.25, 0.704], ["H", "4c", 0.1323, 0.25, 0.5416], ["H", "4c", 0.3853, 0.25, 0.8385], ["H", "8d", 0.0735, 0.0298, 0.815]], "relaxed_in": "r²SCAN", "starting_structure": "a calculated one from the Open Quantum Materials Database"}, "values": {"electron_frohlich_coupling": 4.42, "electron_polaron_binding_meV": 143, "electron_polaron_mass_m_e": 2.4, "hole_frohlich_coupling": 9.13, "hole_polaron_binding_meV": null, "hole_polaron_mass_m_e": null, "mean_longitudinal_polar_phonon_meV": 30}, "ground_state": {"method": "r²SCAN", "program": "dft", "energy_above_hull_meV_per_atom": 0, "magnetic_order": "none"}, "notes_on_the_results": {"notes": ["ε∞ is 2.60 and ε₀ is 5.58, and 1/ε∞ − 1/ε₀, as a mean over directions, is 0.205. The longitudinal polar modes that screen most lie between 12 and 103 meV. One mean stands for them only roughly.", "Electrons, at Γ: the conductivity mass is 0.78, and α uses ⟨√m⟩² = 0.75. Summed over the polar modes, α is 4.42, and with a mean phonon of 30 meV the length √(ħ/2mω) is 12.9 Å. The polaron is bound by 143 meV, and its mass is 2.4.", "Holes, at Γ: the conductivity mass is 3.4, and α uses ⟨√m⟩² = 3.2. Summed over the polar modes, α is 9.13, and with a mean phonon of 30 meV the length √(ħ/2mω) is 6.3 Å. The polaron is bound by 355 meV, and its mass is 300. With the band's anisotropy, the coupling adds to the polaron's mass, to first order, as α = 10.58 would in a round band. By direction and band, the masses run from about 1.4 to 7.0 or more, so one mass stands for them only roughly. The polaron's binding and mass count as no value, since so strongly coupled a carrier may well trap itself and hop, which a large polaron's model doesn't describe.", "Each band within 0.12 eV of an edge is calculated out to 0.4 Å⁻¹ from it, and interpolated smoothly between the calculated directions. The conductivity mass is from the carriers' mean squared speed in those bands, by Boltzmann's weights. Their kT is set to two fifths of the phonons' energy, so that a parabolic band's current would be carried at that energy.", "For the coupling and the range of masses, a band is taken as a parabola in each direction, which understates α and the polaron's mass where it flattens further out. Where it doesn't reach the phonons' energy, the parabola is fitted where it comes nearest to that, and is rough. In the coupling, a split-off band counts by its Boltzmann factor at 300 K, or is left out if it's over 0.04 eV away and flat in some direction. A polaron's mass is the conductivity mass times the factor that Feynman's whole solution gives for the ellipsoid that best fits its band.", "The lowest vibration at Γ, at 16 cm⁻¹, is too near zero to tell whether the crystal would distort."]}, "run_times": {"this_property": ["r²SCAN DFPT Γ-point phonons, permittivity and Born charges with their ground state (24 atoms, 24 k-points, further k-points of its own for the field's response): 30 s on 16 vCPUs (AMD EPYC).", "r²SCAN single point with band energies (24 atoms, 24 k-points, bands at 56 k-points): 10 s on 16 vCPUs (AMD EPYC).", "Together these used 11 vCPU-minutes."]}}